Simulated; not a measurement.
{"formula": "Mn3OF5", "space_group": "P-1", "property": "relaxed structure and formation energy", "method": {"name": "r²SCAN+U (U = 1.7 eV on Mn)", "program": "dft", "known_error": "On oxides and halides with a U in our tests, it missed measured formation enthalpies by 0.03 eV per atom and volumes by 1% on average. Its competing phases and elements may have used any of our builds. Put on one zero, their energies agreed within 0.13 meV per atom in nine of ten, but about one magnetic run in fifty ended in another state."}, "notes": ["A learned potential took the relaxation's first steps, and DFT finished it. No distortion of lower symmetry was looked for, except any that an order of spins or orbitals brings, so the crystal may be unstable against one.", "The hull is built from a list of measured and predicted phases of these elements, in the same method. Most of those were relaxed by a learned potential and then loosely by DFT, which in a few left the potential's cell as it was.", "The energies of the metals with a U, and of O₂, F₂ and Cl₂, each have a shift that is fitted to measured formation enthalpies.", "In our tests on fluorides of Cr and Co, the method favoured the metal's higher valence by about 0.2 eV per metal atom, which bears on the energy above the hull.", "A label such as Mn1 counts that element's sites, in the structure's order.", "The formation energy is relative to Mn's fitted energy, O₂'s fitted energy and F₂'s fitted energy.", "In our tests on five chlorides and bromides, the gap in r²SCAN with a U was up to 1.5 eV too narrow. We have tested no fluoride, whose gap may be several eV too narrow.", "r²SCAN+U can choose the wrong magnetic order, or give one to a crystal that really has none."], "caution": "Some of these results are doubtful; see the notes after them.", "structure": {"cell": {"a": 4.797, "b": 5.658, "c": 8.112, "alpha": 87.64, "beta": 89.32, "gamma": 86.64}, "sites": [["Mn", "1a", 0, 0, 0], ["Mn", "1e", 0.5, 0.5, 0], ["Mn", "2i", 0.0004, 0.3363, 0.6637], ["Mn", "2i", 0.4625, 0.8522, 0.6908], ["O", "2i", 0.2871, 0.781, 0.9196], ["F", "2i", 0.1775, 0.9768, 0.2306], ["F", "2i", 0.1898, 0.6418, 0.5697], ["F", "2i", 0.2144, 0.2786, 0.8941], ["F", "2i", 0.315, 0.4696, 0.221], ["F", "2i", 0.3199, 0.1494, 0.549]], "relaxed_in": "r²SCAN+U (U = 1.7 eV on Mn)", "before_relaxation": {"source": "a calculated one from the Materials Project", "space_group": "P-1", "cell": {"a": 4.868, "b": 5.799, "c": 8.204, "alpha": 87.02, "beta": 89, "gamma": 87.08}, "sites": [["Mn", "1a", 0, 0, 0], ["Mn", "1e", 0.5, 0.5, 0], ["Mn", "2i", 0.0032, 0.3338, 0.6634], ["Mn", "2i", 0.4696, 0.8452, 0.6874], ["O", "2i", 0.2933, 0.7842, 0.9152], ["F", "2i", 0.1855, 0.9716, 0.2321], ["F", "2i", 0.1974, 0.6348, 0.5666], ["F", "2i", 0.2066, 0.2856, 0.8953], ["F", "2i", 0.31, 0.4696, 0.2246], ["F", "2i", 0.3127, 0.1392, 0.5498]]}}, "values": {"formation_energy_eV_per_atom": -2.725, "energy_above_hull_meV_per_atom": 42, "band_gap_eV": 0.75, "gap_is_direct": false, "least_direct_gap_eV": 0.86, "density_g_per_cm3": 4.17, "volume_Å3_per_atom": 12.2, "magnetic_order": "ferrimagnetic", "kind_of_order_is_decided_in_this_method": true, "net_moment_μB_per_formula_unit": 4.0, "dimensions_of_bonding": 3, "is_polar": false, "nearest_neighbours_Å": {"Mn–O": 1.92, "Mn–F": 2.0}, "neighbours": {"Mn1 and Mn2": "2 O at 1.92 to 1.93 Å and 4 F at 2.00 to 2.12 Å [MnO₂F₄ octahedron, angles 80 to 100°]", "Mn3": "6 F at 2.05 to 2.15 Å [MnF₆ octahedron, angles 77 to 100°]", "Mn4": "1 O at 2.06 Å and 5 F at 2.08 to 2.20 Å [MnOF₅ octahedron, angles 71 to 120°]", "O": "3 Mn (1 at 1.92, 1 at 1.93 and 1 at 2.06 Å)", "F1, F2, F3 and F5": "3 Mn at 2.05 to 2.20 Å", "F4": "3 Mn (1 at 2.00, 1 at 2.06 and 1 at 2.16 Å)"}, "shortest_distances_of_other_pairs_Å": {"Mn–Mn": 3.14}, "lowest_mixture_of_other_formulas": [{"formula": "MnF2", "space_group": "P4_2/mnm", "share_of_atoms": 0.833, "formation_energy_eV_per_atom": -2.953, "structure_is_from": "the Materials Project"}, {"formula": "MnO2", "space_group": "P4_2/mnm", "share_of_atoms": 0.167, "formation_energy_eV_per_atom": -1.836, "structure_is_from": "the Materials Project"}], "energy_above_that_mixture_meV_per_atom": 42}, "notes_on_the_results": {"notes": ["Through their 2 O and 4 F, Mn1 and Mn2 each share edges with 2 Mn, and corners with 8 Mn (Mn–O/F–Mn 118 to 138°). Through its 6 F, Mn3 shares edges with 2 Mn, and corners with 8 Mn (Mn–F–Mn 112 to 139°). Through its 1 O and 5 F, Mn4 shares edges with 2 Mn, and corners with 8 Mn (Mn–F/O–Mn 112 to 139°).", "Another structure of this formula, one from the Materials Project in space group C2/m, lies 21 meV per atom below the crystal. That structure has a formation energy of −2.746 eV per atom and 12.5 Å³ per atom, and is listed with 18 atoms in its primitive cell. On its own mesh of k-points, that structure's gap is 1.2 eV in r²SCAN+U (a full calculation may find another magnetic order, and a gap that differs by about 1 eV).", "Occupations of the d shells' natural orbitals, out of 1 for each spin, with U = 1.7 eV on Mn: Mn1, majority 1.00, 0.99 × 2, 0.98, 0.54 and minority 0.19, 0.09, 0.08, 0.06, 0.03; Mn2, majority 1.00 × 2, 0.99 × 2, 0.54 and minority 0.20, 0.10, 0.08, 0.06, 0.03; Mn3, majority 1.00 × 3, 0.99 × 2 and minority 0.08, 0.07, 0.03, 0.02 × 2; Mn4, majority 1.00 × 2, 0.99 × 2, 0.95 and minority 0.08, 0.07, 0.03 × 2, 0.02.", "The electrons with a U may settle in several states, and this is the lowest that a search found in this cell.", "The band gap is indirect, from the zone-boundary point k = (0.5, 0, 0) to a point near k = (0.11, 0.21, −0.34). Both edges of the gap belong to the majority spin. The least direct gap within one spin lies at a point near k = (0.16, 0.35, −0.27). Here k is in the reciprocal axes of the conventional cell."]}, "run_times": {"relaxation_and_ground_state": ["The learned potential PET-OMat, first guess at the structure, which DFT may not use (18 atoms): 9 s on 4 vCPUs (AMD EPYC).", "r²SCAN+U single point, 57 runs (spin-polarised): from 8 s (18 atoms, 90 k-points, light settings) to 87 s (36 atoms, 96 k-points) on 16 vCPUs, summing to 26 min.", "r²SCAN+U single point, 2 runs (18 atoms, 24 k-points, spin-polarised, light settings): 23 to 24 s each on 4 vCPUs (Intel Xeon).", "r²SCAN+U search for the lowest filling of the orbitals, 2 runs (18 atoms, 12 k-points, spin-polarised, light settings): 30 to 86 s each on 4 vCPUs (Intel Xeon).", "r²SCAN+U relaxation, 9 runs (spin-polarised): from 29 s (18 atoms, 80 k-points, 6 steps) to 2.2 min (36 atoms, 96 k-points, 6 steps) on 16 vCPUs (Intel Xeon), summing to 11 min.", "r²SCAN+U single point with band energies, 3 runs (18 atoms, 192 k-points, spin-polarised): from 37 s (bands at 30 k-points) to 93 s (bands at 74 k-points) on 16 vCPUs (Intel Xeon), summing to 3.2 min.", "Together these used 11 vCPU-hours."]}}